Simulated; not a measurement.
{"formula": "CrCoNiRh", "space_group": "Pmmm", "property": "plasma frequency and Fermi velocity", "method": {"name": "r²SCAN", "program": "The DFT code and BoltzTraP2 26.3.1", "known_error": "In our tests on 28 metals, its plasma frequencies missed the measured ones by 13% in the median and were mostly too high, most of all in the magnets Fe and FeSn, at 1.7 and 2.6 times the measured."}, "notes": ["BoltzTraP2 interpolated the bands from 637 irreducible k-points. The sums over the Fermi surface are at 300 K, without spin–orbit coupling. The plasma frequency is Drude's, unscreened. All electrons are taken to have one mean free path λ, which isn't calculated. Correlations that make electrons heavier are left out.", "These are the figures of the magnetic order that is given, and can change much with that order.", "The remaining notes are on the crystal's structure and ground state.", "r²SCAN puts the magnetic metals Cr, Fe and Co too low in energy beside many of their compounds, so one that has been made can seem unstable, most of all where that element is among its competing phases.", "r²SCAN can give a metal moments that are too large, or that the real one lacks, and can choose the wrong order."], "values": {"plasma_frequency_eV": 4.72, "rms_fermi_velocity_1e5_m_per_s": 3.93, "resistivity_times_mean_free_path_1e-16_ohm_m2": 9.53, "lowest_plasma_frequency_eV": 4.55, "highest_plasma_frequency_eV": 5.02, "resistivity_times_mean_free_path_along_best_axis_1e-16_ohm_m2": 8.84, "resistivity_times_mean_free_path_along_worst_axis_1e-16_ohm_m2": 10.2, "spin_polarisation_of_current_percent": 60}, "structure": {"cell": {"a": 3.698, "b": 3.614, "c": 3.631}, "sites": [["Cr", "1a", 0, 0, 0], ["Co", "1d", 0.5, 0, 0.5], ["Ni", "1g", 0, 0.5, 0.5], ["Rh", "1f", 0.5, 0.5, 0]], "relaxed_in": "r²SCAN", "starting_structure": "a calculated one from the Alexandria database"}, "ground_state": {"method": "r²SCAN", "program": "dft", "energy_above_hull_meV_per_atom": 65, "magnetic_order": "ferrimagnetic"}, "notes_on_the_results": {"notes": ["The plasma frequency is 5.02 eV along c, 4.56 along a and 4.55 along b, with a root mean square of 4.72.", "The resistivity times λ is 8.84 × 10⁻¹⁶ Ω m² along c, 9.68 along a and 10.2 along b, with a harmonic mean of 9.53.", "The mean plasma frequency is 4.21 eV for the majority spin and 2.12 eV for the minority spin, which add in squares. In these sums the two spins have 0.62 and 0.04 states per eV and atom, with root-mean-square velocities of 3.64 and 6.83 × 10⁵ m/s. With one relaxation time, the current's spin polarisation is 60%, in favour of the majority spin."]}, "run_times": {"this_property": ["r²SCAN single point with band energies, 3 runs (4 atoms, 4,312 k-points, spin-polarised): from 17 s (bands at 250 k-points) to 21 s (bands at 637 k-points) on 16 vCPUs (AMD EPYC), summing to 56 s.", "BoltzTraP2, band interpolation and Boltzmann transport, 2 runs (4 atoms): 11 s (13 bands, 250 irreducible k-points) and 15 s (14 bands, 637 irreducible k-points) on 4 vCPUs (AMD EPYC).", "Together these used 17 vCPU-minutes."]}}